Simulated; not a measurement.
{"formula": "CeRhSi", "space_group": "Pnma", "property": "magnetic ordering temperature, exchange couplings and magnons", "method": {"name": "r²SCAN linear response, with a classical Monte Carlo", "program": "The DFT code and UppASD 6.0.2", "known_error": "Our tests had too few crystals with such spins to give its error."}, "notes": ["These values belong to the calculated collinear order, which may well not be the real one, and another order would have others.", "The spins are turned slightly, with all the electrons free to relax, and the energy is mapped on E = −Σ J e·e over pairs of unit vectors, so a positive J favours parallel spins.", "The response is on a k-mesh of 128 points, with 132 empty bands and a smearing of 0.05 eV.", "The Curie–Weiss temperature is much rougher than an ordering temperature, and can have the wrong sign where couplings compete.", "With the same couplings, quantum spins S would have mean-field and Curie–Weiss temperatures (S + 1)/S times as large as these classical ones.", "The remaining notes are on the crystal's structure and ground state.", "r²SCAN leaves the 4f electron of trivalent Ce at the Fermi level, which can make an insulator a metal. A partly filled 4f shell has several states in r²SCAN, and a calculation can end in one that is up to 0.1 eV per atom above the lowest.", "In our tests on intermetallic compounds and pnictides of trivalent Ce, HSE06 closed so narrow a gap in about half, and widened it in most others. So the gap in r²SCAN can be too wide as well as too narrow, and the crystal may be a metal.", "r²SCAN can choose the wrong magnetic order, or give one to a crystal that really has none."], "caution": "Some of these results are doubtful; see the notes after them.", "values": {"neel_temperature_K": null}, "structure": {"cell": {"a": 7.407, "b": 4.365, "c": 6.85}, "sites": [["Ce", "4c", 0.0118, 0.25, 0.1612], ["Rh", "4c", 0.367, 0.25, 0.9284], ["Si", "4c", 0.1922, 0.25, 0.6129]], "relaxed_in": "r²SCAN", "starting_structure": "a calculated one from the Alexandria database"}, "ground_state": {"method": "r²SCAN", "program": "dft", "energy_above_hull_meV_per_atom": 2, "magnetic_order": "antiferromagnetic", "kind_of_order_is_decided_in_this_method": false}, "notes_on_the_results": {"notes": ["Because of the f moments of Ce, none of the figures below is given as a value.", "In this calculation it is an insulator, with a gap of 0.13 eV. That is judged on a k-mesh, between whose points so narrow a gap may close. Its spins are Ce 0.81 μB, with what they induce around them. Spin–orbit coupling is left out, and the functional describes the f moments of Ce badly, so what follows may be far from the truth.", "The chief couplings in meV, each with the first atom's number of such neighbours and how their spins lie: Ce–Ce −1.57 (2 at 3.11 Å, opposed), −1.14 (2 at 3.90 Å, opposed), −1.21 (2 at 4.37 Å, parallel), −1.61 (2 at 5.13 Å, opposed), −0.85 (4 at 5.85 Å, opposed), +0.58 (2 at 6.85 Å, parallel).", "All of one atom's couplings add up to: Ce +13.9 meV. In such a sum each counts as positive where it favours this order. The model fades them out between 7 and 14 Å, and each sum is of the faded ones, though the chief couplings are given whole. In the model, parallel spins lie 15 meV per spin above this order, with the structure held.", "In the model this order is stable against every small turn, so no spiral, canting or other order lies lower.", "In a classical Monte Carlo (UppASD) it orders at 45 K, against 54 K in mean field. The Curie–Weiss temperature is −59 K for these classical spins.", "Magnons, by UppASD's linear spin-wave theory without anisotropy: their band is 44 meV wide, and long waves travel at 21 km/s in the fastest direction and 15 in the slowest.", "In our tests this response put near neighbours' couplings up to about 4 meV too far in favour of the order that it started from. With couplings as weak as these, that can decide whether the order is stable, and raise its temperature and its magnons' energies and speeds.", "The remaining notes are on the crystal's structure and ground state.", "The magnetic order is undecided, since the states that were compared may fill their orbitals differently."]}, "run_times": {"this_property": ["r²SCAN single point (12 atoms, 72 k-points, spin-polarised, light settings): 42 s on 4 vCPUs (Intel Xeon).", "r²SCAN single point with exchange couplings (12 atoms, 128 k-points, spin-polarised): 12 min on 16 vCPUs (Intel Xeon).", "UppASD, classical Heisenberg Monte Carlo temperature scan with the model's ground state and spin waves (4 spins and 424 couplings per cell, supercells of some thousands of spins): 22 s on 16 vCPUs (AMD EPYC).", "Together these used 3.2 vCPU-hours."]}}